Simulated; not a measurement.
{"formula": "InPS4", "space_group": "I-4", "property": "point defect", "of": {"defect": "S on In's site"}, "method": {"name": "DD-RSH-CAM supercell at one k-point, with the atoms held where r²SCAN left them after a search in PBEsol, and corrected for its size", "program": "VASP 6.6.1, with our DFT code for the band gap and the permittivities, and pydefect 0.10.1 for the correction", "known_error": "This sort of defect wasn't checked systematically, but donors' levels deeper than 0.1 eV were 0.4 eV from measured ones on average, and anion vacancies' 0.2 eV."}, "notes": ["Charges from +3 to −1 were calculated, in a supercell of 48 atoms whose images lie 11.5 Å apart. There, at one mean-value k-point, away from Γ, VASP relaxed 14 defect structures with PBEsol, and then, with r²SCAN, the best at each charge that the defect held. A relaxation stops, often at its first step in the second functional, once it is predicted to gain under 4 meV more in the first or 8 meV in the second, and that gain is counted. One that runs out of steps may have up to 50 meV left. The size correction (after Kumagai and Oba) uses a static permittivity of 7.6 to 10.1 by axis.", "Only the nearest neighbours are listed, so longer bonds may be left out.", "The remaining notes are on the crystal's structure and ground state.", "The gap in r²SCAN is typically 20 to 30% too narrow, by our tests."], "caution": "Some of these results are doubtful; see the notes after them.", "values": {"host_band_gap_eV": 4.17, "stable_charges": [3, 2, 1, 0, -1], "transition_levels": [{"charges": "+3/+2", "above_valence_band_eV": 0.43, "below_conduction_band_eV": 3.75}, {"charges": "+2/+1", "above_valence_band_eV": 0.7, "below_conduction_band_eV": 3.48}, {"charges": "+1/0", "above_valence_band_eV": 1.28, "below_conduction_band_eV": 2.9}, {"charges": "0/-1", "above_valence_band_eV": 1.44, "below_conduction_band_eV": 2.73}]}, "structure": {"cell": {"a": 5.757, "c": 9.043}, "sites": [["In", "2a", 0, 0, 0], ["P", "2c", 0, 0.5, 0.25], ["S", "8g", 0.1953, 0.2688, 0.3693]], "relaxed_in": "r²SCAN", "starting_structure": "a measured one from the Crystallography Open Database"}, "ground_state": {"method": "r²SCAN", "program": "our DFT code", "energy_above_hull_meV_per_atom": 0, "magnetic_order": "none"}, "notes_on_the_results": {"notes": ["VASP then ran DD-RSH-CAM on six of the defect's structures and on the perfect cell, with the atoms held. Those are the states that were stable in r²SCAN or might become so, and the hybrid hasn't tested any other charge. The valence-band top is the perfect cell's highest level, moved by r²SCAN's step from its k-point to the true top, and the gap of 4.2 eV is DD-RSH-CAM's by our DFT code. DD-RSH-CAM's share of exact exchange falls from 100% at short range to 20% at long range, which is the inverse of the crystal's electronic permittivity, and is half way between at 0.4 Å.", "As the Fermi level rises through the gap, the defect's charge goes from +3 to +2, then +1, then 0, then −1. (+3/+2) lies 0.43 eV above the valence-band top and 3.75 eV below the conduction-band bottom. (+2/+1) lies 0.70 eV above the valence-band top and 3.48 eV below the conduction-band bottom. (+1/0) lies 1.28 eV above the valence-band top and 2.90 eV below the conduction-band bottom. (0/−1) lies 1.44 eV above the valence-band top and 2.73 eV below the conduction-band bottom.", "Counting from the valence-band top, the study from r²SCAN's energies, in HSE06's gap of 3.5 eV, has (+3/+2) at 0.00 eV; (+2/+1) at 0.26 eV; (+1/0) unsettled at 0.68 eV; (0/−1) at 1.36 eV. That puts (+3/+2) 3.50 eV, (+2/+1) 3.24 eV and (0/−1) 2.14 eV below HSE06's conduction-band bottom. That study's energy at a charge of 0 isn't plain r²SCAN's, whose self-interaction tends to spread a carrier. The trapped hole's energy is taken from its orbital, as calculated in the same structure without that carrier.", "At a charge of +3, it has 3 S at 2.09 to 2.13 Å, where In had 4 S at 2.50 Å (of which 1 S is now 3.22 Å away), and one S atom has moved 0.8 Å off its site, and two S have formed a bond of 2.13 Å. At a charge of +2, with one unpaired electron and 60% of the atoms' spin on one S, it has 2 S at 2.04 to 2.11 Å, where In had 4 S at 2.50 Å (of which 2 S are now 2.99 to 3.16 Å away), and lies 0.5 Å off the site, and 3 S atoms have moved 0.6 to 0.8 Å off their sites, and two S have formed a bond of 2.15 Å. At a charge of +1, it has 3 S at 2.08 to 2.15 Å, where In had 4 S at 2.50 Å (of which 1 S is now 3.39 Å away), and 2 S atoms have moved 0.7 to 0.8 Å away from the defect's site. At a charge of 0, with one unpaired electron and 62% of the atoms' spin on one S, it has 2 S at 2.02 to 2.14 Å, where In had 4 S at 2.50 Å (of which 2 S are now 3.23 Å away), and lies 0.7 Å off the site, and 2 S atoms have moved 0.7 to 0.8 Å away from the defect's site. At a charge of −1, it has 2 S at 2.00 to 2.16 Å, where In had 4 S at 2.50 Å (of which 2 S are now 3.08 to 3.89 Å away), and lies 1.0 Å off the site, and 4 S atoms have moved 0.6 to 0.7 Å off their sites.", "With self-interaction taken out, the study in r²SCAN traps a hole 1.36 eV from the valence-band top, at a charge of 0. Methods can differ by half an eV or more on such a carrier, even on one structure.", "The charge 0 is stable by only 0.08 eV, which is within this method's error, so it may not be stable at all.", "The remaining notes are on the crystal's structure and ground state.", "Learned potentials relaxed some other structures of this formula and put them higher, and DFT didn't calculate them, so one may still be lower."]}, "run_times": {"this_property": ["Our DFT code, r²SCAN DFPT permittivity and Born charges with their ground state (6 atoms, 5×5×5 k-mesh, further k-points of its own for the field's response): 7 s on 16 vCPUs (Intel Xeon).", "Our DFT code, RPA@r²SCAN dielectric matrix at one q-point with its ground state (6 atoms, 4 k-points, 1,345 empty bands, 150 eV screening cutoff): 21 s on 16 vCPUs (AMD EPYC).", "Our DFT code, DD-RSH-CAM single point (6 atoms, 4×4×4 k-mesh): 11 s on 16 vCPUs (AMD EPYC).", "Our DFT code, DD-RSH-CAM's screened stand-in single point with band energies (6 atoms, 4×4×4 k-mesh, bands at 1 k-point): 23 s on 16 vCPUs (AMD EPYC).", "Our DFT code, r²SCAN single point (6 atoms, 4×4×4 k-mesh): 6 s on 4 vCPUs (AMD EPYC).", "Our DFT code, HSE06 single point with band energies (6 atoms, 4×4×4 k-mesh, bands at 1 k-point): 15 s on 16 vCPUs (AMD EPYC).", "Our DFT code, r²SCAN single point with band energies (6 atoms, 5×5×5 k-mesh, bands at 4 k-points): 7 s on 4 vCPUs (AMD EPYC).", "Our DFT code, r²SCAN DFPT Γ-point phonons, permittivity and Born charges with their ground state (6 atoms, 5×5×5 k-mesh, further k-points of its own for the field's response): 17 s on 16 vCPUs (AMD EPYC).", "pydefect, finite-size charge corrections, 26 runs: 2 to 3 s each on 4 vCPUs (AMD EPYC), summing to 57 s.", "Its runs, timed or not, include those on the perfect crystal, and the semilocal search for the defect's structures."]}}